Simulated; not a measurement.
{"formula": "Cs2NaVO4", "space_group": "P2_1/m", "property": "large polarons", "method": {"name": "r²SCAN, by Fröhlich's model and Feynman's solution of it, from the band masses, the Born charges and the vibrations at Γ", "program": "dft", "known_error": "In our tests on six simple semiconductors and halides, the electrons' coupling lay within 20% of the value that follows from measurements in five (listed by Devreese, arXiv:cond-mat/0004497) and was half of it in CuCl (whose measured phonon we took from memory), and holes, edges of d or f bands and compounds of Pb, Bi or Po weren't tested."}, "notes": ["Masses are in electron masses, at the polar phonons' energy from each band edge, and α is the Fröhlich coupling. The model leaves out short-range forces, which can trap a carrier whatever its α.", "Here k is in the reciprocal vectors of the cell that is given.", "The remaining notes are on the crystal's structure and ground state.", "In a chromate or an alkali metal's vanadate, the gap in r²SCAN can be too wide, as four were by 15 to 23% in our tests."], "values": {"electron_frohlich_coupling": 8.36, "electron_polaron_binding_meV": null, "electron_polaron_mass_m_e": null, "hole_frohlich_coupling": 12.6, "hole_polaron_binding_meV": null, "hole_polaron_mass_m_e": null, "mean_longitudinal_polar_phonon_meV": 32}, "structure": {"cell": {"a": 6.054, "b": 6.164, "c": 8.32, "beta": 92.99}, "sites": [["Cs", "2e", 0.1545, 0.25, 0.1829], ["Cs", "2e", 0.6996, 0.25, 0.4883], ["Na", "2e", 0.6291, 0.25, 0.9743], ["V", "2e", 0.2063, 0.25, 0.7594], ["O", "2e", 0.1987, 0.25, 0.5538], ["O", "2e", 0.9403, 0.25, 0.8229], ["O", "4f", 0.3462, 0.0251, 0.8328]], "relaxed_in": "r²SCAN", "starting_structure": "a measured one from the Crystallography Open Database"}, "ground_state": {"method": "r²SCAN", "program": "dft", "energy_above_hull_meV_per_atom": 0, "magnetic_order": "none"}, "notes_on_the_results": {"notes": ["ε∞ is 2.93 and ε₀ is 8.04, and 1/ε∞ − 1/ε₀, as a mean over directions, is 0.217. The longitudinal polar modes that screen most lie between 14 and 108 meV. One mean stands for them only roughly.", "Electrons, at a point near k = (0.48, 0.44, 0.03): the conductivity mass is 2.9, and α uses ⟨√m⟩² = 3.0, over 2 bands. Summed over the polar modes, α is 8.36, and with a mean phonon of 32 meV the length √(ħ/2mω) is 6.3 Å. The polaron is bound by 326 meV, and its mass is 130. The bands' mixing, which is left out, would make the polaron heavier. The polaron's binding and mass count as no value, since so strongly coupled a carrier may well trap itself and hop, which a large polaron's model doesn't describe.", "Holes, at the zone-boundary point k = (0.5, 0, −0.5): the conductivity mass is 5.2, and α uses ⟨√m⟩² = 6.9. Summed over the polar modes, α is 12.64, and with a mean phonon of 32 meV the length √(ħ/2mω) is 4.2 Å. The polaron is bound by 625 meV, and its mass is 4200. With the band's anisotropy, the coupling adds to the polaron's mass, to first order, as α = 19.16 would in a round band. By direction and band, the masses run from about 1.8 to 43 or more, so one mass stands for them only roughly. The polaron's binding and mass count as no value, since so strongly coupled a carrier may well trap itself and hop, which a large polaron's model doesn't describe. Many carriers would lie further from the edge than the band was followed, so the conductivity mass and the polaron's mass are rough.", "Each band within 0.12 eV of an edge is calculated out to 0.4 Å⁻¹ from it, and interpolated smoothly between the calculated directions. The conductivity mass is from the carriers' mean squared speed in those bands, by Boltzmann's weights. Their kT is set to two fifths of the phonons' energy, so that a parabolic band's current would be carried at that energy.", "For the coupling and the range of masses, a band is taken as a parabola in each direction, which understates α and the polaron's mass where it flattens further out. Where it doesn't reach the phonons' energy, the parabola is fitted where it comes nearest to that, and is rough. In the coupling, a split-off band counts by its Boltzmann factor at 300 K, or is left out if it's over 0.04 eV away and flat in some direction. A polaron's mass is the conductivity mass times the factor that Feynman's whole solution gives for the ellipsoid that best fits its band."]}, "run_times": {"this_property": ["r²SCAN DFPT Γ-point phonons, permittivity and Born charges with their ground state (16 atoms, 36 k-points, further k-points of its own for the field's response): 29 s on 16 vCPUs (AMD EPYC).", "r²SCAN single point with band energies, 2 runs (16 atoms, 36 k-points): 10 s (bands at 105 k-points) and 17 s (bands at 393 k-points) on 16 vCPUs (AMD EPYC).", "r²SCAN single point with band energies, 3 runs (16 atoms, 36 k-points): from 15 s (bands at 1 k-point) to 23 s (bands at 15 k-points) on 4 vCPUs (Intel Xeon), summing to 59 s.", "r²SCAN single point with band energies, 4 runs (16 atoms, 36 k-points, bands at 15 k-points): 11 to 43 s each on 4 vCPUs (Intel Xeon), summing to 92 s.", "Together these used 25 vCPU-minutes."]}}